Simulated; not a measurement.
{"formula": "BaMnNiAs2", "space_group": "I-4m2", "property": "magnetic ground state among collinear orders", "method": {"name": "r²SCAN", "program": "dft", "known_error": "On metals of V to Ni other than oxides and halides in our tests, it told rightly whether a magnet has a net moment or is an antiferromagnet in 82 of 96, made strong magnets' net moments 14% too large on average, and gave moments to 13 of 22 that have no magnetic order. Its competing phases and elements may have used any of our builds. Put on one zero, their energies agreed within 0.13 meV per atom in nine of ten, but about one magnetic run in fifty ended in another state."}, "notes": ["The moments are spins alone, and a site's is that within a sphere whose radius is about 0.4 of its atom's shortest bond.", "The polarisation is averaged over about 0.1 eV.", "In our tests r²SCAN made most magnetic metals' net moments too large, a few by over half. A weak moment can be several times too large, and even a large one may not be real."], "caution": "Some of these results are doubtful; see the notes after them.", "structure": {"cell": {"a": 4.074, "c": 12.901}, "sites": [["Ba", "2a", 0, 0, 0], ["Mn", "2c", 0, 0.5, 0.25], ["Ni", "2d", 0, 0.5, 0.75], ["As", "4e", 0, 0, 0.353]], "relaxed_in": "r²SCAN", "starting_structure": "a calculated one from the Open Quantum Materials Database"}, "values": {"magnetic_order": "ferrimagnetic", "kind_of_order_is_decided_in_this_method": true, "net_moment_μB_per_formula_unit": 3.0, "magnetisation_T": 0.33, "site_moments_μB": {"Mn": 3.57, "Ni": -0.52, "As": -0.12}, "spin_polarisation_at_fermi_level_percent": 99, "whole_band_gap_of_the_insulating_spin_eV": 0.44, "list_of_orders": [{"order": "parallel spins on Mn with Ni opposed", "energy_meV_per_magnetic_atom": 0}, {"order": "spins opposed in none of the Mn–Mn pairs at 4.07 Å and half at 7.06 Å", "energy_meV_per_magnetic_atom": 8.5}, {"order": "spins opposed in none of the Mn–Mn pairs at 4.07 Å and all at 7.06 Å", "energy_meV_per_magnetic_atom": 21}, {"order": "spins opposed in half of the Mn–Mn pairs at 4.07 Å and half at 7.06 Å", "energy_meV_per_magnetic_atom": 48}, {"order": "spins opposed in all of the Mn–Mn pairs at 4.07 Å and half at 7.06 Å", "energy_meV_per_magnetic_atom": 65}]}, "ground_state": {"method": "r²SCAN", "program": "dft", "energy_above_hull_meV_per_atom": 52}, "notes_on_the_results": {"notes": ["By their coarse meshes of k-points, the list's energies can be several meV off.", "Spins are opposed in all of the Mn–Ni pairs at 2.88 Å and in none of the Mn–Mn pairs at 4.07 Å.", "This is the lowest state found from six collinear starts. The list's distances and energies, per Mn or Ni atom, are from rougher runs with fewer k-points, on the structure relaxed from parallel spins. With the two compared states relaxed and with the full k-points, the best other state of short period whose large spins aren't parallel (spins opposed in none of the pairs at 4.07 Å and all at 7.06 Å) lies 16.2 meV per Mn or Ni atom higher. An order that turns over less often, as with two layers up and two down, or unevenly, as with one spin in four, lies closer to parallel spins, at +6.5 meV per Mn or Ni atom with the full k-points, but isn't counted as the best other state.", "It is a half-metal, with its gap in the minority spin."]}}